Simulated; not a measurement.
{"formula": "Hf2MnPt9", "space_group": "P4/mmm", "property": "magnetic ground state among collinear orders", "method": {"name": "r²SCAN", "program": "dft", "known_error": "On metals of V to Ni other than oxides and halides in our tests, it told rightly whether a magnet has a net moment or is an antiferromagnet in 82 of 96, made strong magnets' net moments 14% too large on average, and gave moments to 13 of 22 that have no magnetic order. Its competing phases and elements may have used any of our builds. Put on one zero, their energies agreed within 0.13 meV per atom in nine of ten, but about one magnetic run in fifty ended in another state."}, "notes": ["The moments are spins alone, and a site's is that within a sphere whose radius is about 0.4 of its atom's shortest bond.", "A label such as Pt1 counts that element's sites, in the structure's order.", "The values with spin–orbit coupling rest on a further run, with no atom moved and the spins started along c. All the others leave it out.", "Plain r²SCAN's moments in the antiferromagnetic metals that we tested were about right where the measured ones are large, but 1 to 2 μB too high where those are about 2 μB or less. Plain r²SCAN also gives moments, small or large, to many metals that have no magnetic order."], "caution": "Some of these results are doubtful; see the notes after them.", "structure": {"cell": {"a": 3.984, "c": 11.896}, "sites": [["Hf", "2g", 0, 0, 0.3277], ["Mn", "1a", 0, 0, 0], ["Pt", "1c", 0.5, 0.5, 0], ["Pt", "2e", 0, 0.5, 0.5], ["Pt", "2h", 0.5, 0.5, 0.3323], ["Pt", "4i", 0, 0.5, 0.1643]], "relaxed_in": "r²SCAN", "starting_structure": "a calculated one from the Alexandria database"}, "values": {"magnetic_order": "antiferromagnetic", "kind_of_order_is_decided_in_this_method": false, "net_moment_μB_per_formula_unit": 0.0, "site_moments_μB": {"Mn": [4.22, -4.22], "Pt1": [0.17, -0.17], "Pt4": [0.11, -0.11]}, "with_spin_orbit": {"sizes_of_spin_moments_μB": {"Mn": 4.2, "Pt": {"from": 0.0, "to": 0.16}}}, "without_it_on_the_same_k_points": {"sizes_of_spin_moments_μB": {"Mn": 4.21, "Pt": {"from": 0.0, "to": 0.17}}}, "list_of_orders": [{"order": "the ground state's order (spins opposed in none of the Mn–Mn pairs at 3.98 Å and all at 11.90 Å)", "energy_meV_per_magnetic_atom": -3.1}, {"order": "parallel spins", "energy_meV_per_magnetic_atom": 0}, {"order": "spins opposed in half of the Mn–Mn pairs at 3.98 Å and all at 11.90 Å", "energy_meV_per_magnetic_atom": 22}, {"order": "spins opposed in half of the Mn–Mn pairs at 3.98 Å and none at 11.90 Å", "energy_meV_per_magnetic_atom": 22}, {"order": "spins opposed in all of the Mn–Mn pairs at 3.98 Å and all at 11.90 Å", "energy_meV_per_magnetic_atom": 44}]}, "ground_state": {"method": "r²SCAN", "program": "dft", "energy_above_hull_meV_per_atom": 0}, "notes_on_the_results": {"notes": ["By their coarse meshes of k-points, the list's energies can be several meV off.", "The magnetic order is undecided, since the lowest states are too close to rank with confidence. One of them has a net moment of 4.9 μB per formula unit, and the values are for another. Spins are parallel out to 11.27 Å, and opposed in all of the Mn–Mn pairs at 11.90 Å and in none at 11.95 Å. The spins form alternating (001) layers, 11.9 Å apart.", "This is the lowest state found from seven collinear starts. The list's distances and energies, per Mn, are from rougher runs with fewer k-points, on the structure relaxed from parallel spins. With the full k-points, and relaxed only where that promised a gain, this state lies 3.4 meV per Mn below parallel spins. Relaxing this order promised next to no gain, so its structure is the one to which the parallel start relaxed. The list leaves out further states, from +36 up."]}}